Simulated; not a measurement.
{"formula": "UIrSn", "space_group": "P-62m", "property": "Mössbauer parameters", "of": {"nucleus": "119Sn"}, "method": {"name": "r²SCAN", "program": "dft", "known_error": "In our tests its isomer shifts missed 27 measured ones by 0.12 mm/s on average, and its splittings were typically a quarter off, and too large for tin(II)."}, "notes": ["The parameters are for atoms at rest. Velocities are for the γ ray of 23.87 keV. The splitting has the sign of eQVzz, for the excited level's tabulated quadrupole moment Q of −132 mb (Stone, IAEA, INDC(NDS)-0833, 2021).", "The hyperfine field rests on the calculated magnetic order, leaves out its orbital and dipolar parts, and isn't given as a value. At Sb in Pd₂MnSb it was 15% too large (Phys. Rev. C 13, OSTI 7362589).", "The isomer shift is against CaSnO₃ or SnO₂, from the density at the nucleus by a straight line that is fitted to the measured shifts of 27 sites. How well it ranks similar crystals hasn't been tested.", "Spin–orbit coupling is left out, which can move the gradients at and beside U, Ir and Sn. In our tests it moved some heavy elements' by next to nothing, and Bi's in Bi₂Se₃ by over half.", "The gradients are those of the magnetic state, whose order, uneven filling of the orbitals or slight distortion can give a site a gradient or an asymmetry that the structure's symmetry forbids.", "Where the asymmetry is near 1, the signs and Vzz's axis say little.", "A range runs over a site's atoms, which the magnetic state makes differ.", "The remaining notes are on the crystal's structure and ground state.", "A partly filled 5f shell has several states in r²SCAN, and a calculation can end in one that is up to 0.1 eV per atom above the lowest, with another gap and another ranking of the magnetic orders. In our tests, r²SCAN's volumes for metals with moments on uranium ran from 4% too small to 7% too large.", "DFT can miss strong correlation in the 5f bands of uranium, so the real states at the Fermi level may be quite different.", "r²SCAN can give a metal moments that are too large, or that the real one lacks, and can choose the wrong order."], "caution": "The crystal's structure or ground state is in some doubt; see the notes after the results.", "structure": {"cell": {"a": 7.409, "c": 4.064}, "sites": [["U", "3f", 0.412, 0, 0], ["Ir", "1a", 0, 0, 0], ["Ir", "2d", "1/3", "2/3", 0.5], ["Sn", "3g", 0.7474, 0, 0.5]], "relaxed_in": "r²SCAN", "starting_structure": "a calculated one from the Materials Project"}, "values": {"sites": {"Sn": {"isomer_shift_mm_per_s": 1.64, "quadrupole_splitting_mm_per_s": {"from": 0.6, "to": 0.63}, "Vzz_1e21_V_per_m2": {"from": 6.31, "to": 6.68}, "asymmetry": {"from": 0.93, "to": 1.0}, "contact_hyperfine_field_T": null}}}, "ground_state": {"method": "r²SCAN", "program": "dft", "energy_above_hull_meV_per_atom": 0, "magnetic_order": "antiferromagnetic", "kind_of_order_is_decided_in_this_method": false}, "notes_on_the_results": {"notes": ["At Sn the asymmetry is so near 1 that the quadrupole splitting and Vzz have no sign.", "At Sn the calculation gives a contact hyperfine field of zero.", "By Löwdin's projections, Sn's valence shell holds 1.25 s and 2.72 p electrons, of which the p orbital along the axis of Vzz holds 0.96 electrons, and the two across it 0.88 each on average. These counts move charge from anions to cations, so they compare only between sites with like neighbours, and to about 0.03 electron. In our tests an imbalance of under 0.2 electron followed the gradient poorly. In a few test crystals an s electron was worth about +3.6 mm/s of shift, and a p electron −0.4.", "The remaining notes are on the crystal's structure and ground state.", "Learned potentials relaxed some other structures of this formula and put them higher, and DFT didn't calculate them, so one may still be lower.", "The ground state's moments on uranium are the spins alone, without the orbital moments that spin–orbit coupling brings. The real moments on uranium, and their order, may be quite different, and in many such metals they vanish.", "The magnetic order is undecided, since the lowest states are too close to rank with confidence.", "In its magnetic order, a distortion strains the crystal by up to 0.4% and shifts atoms by up to 0.03 Å, which is averaged out in the structure that is given."]}, "run_times": {"this_property": ["r²SCAN single point with electric field gradients, 2 runs (18 atoms, spin-polarised): 3.1 min (240 k-points) and 6.3 min (576 k-points) on 16 vCPUs (AMD EPYC).", "r²SCAN single point (18 atoms, 288 k-points, spin-polarised): 3.7 min on 16 vCPUs (AMD EPYC).", "Together these used 3.5 vCPU-hours."]}}